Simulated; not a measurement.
{"formula": "Sc2GeS4", "space_group": "Pnma", "property": "elastic stiffness", "method": {"name": "r²SCAN, from the stresses under small strains with the atoms relaxed, at 0 K", "program": "dft", "known_error": "In our tests of r²SCAN on semiconductors and insulators without moments, the bulk modulus was typically 6% from the measured one (167 crystals), and the shear modulus 4%, mostly too high (57)."}, "notes": ["The remaining notes are on the crystal's structure and ground state.", "The gap in r²SCAN is typically 20 to 30% too narrow, by our tests."], "caution": "Some of these results are doubtful; see the notes after them.", "values": {"bulk_modulus_GPa": null, "shear_modulus_GPa": null, "young_modulus_GPa": null, "poisson_ratio": null, "elastically_stable": null, "elastic_constants_GPa": null, "density_g_per_cm3": 3.25}, "structure": {"cell": {"a": 11.869, "b": 3.719, "c": 13.451}, "sites": [["Sc", "4c", 0.0797, 0.25, 0.1195], ["Sc", "4c", 0.0823, 0.25, 0.5863], ["Ge", "4c", 0.3055, 0.25, 0.329], ["S", "4c", 0.0827, 0.25, 0.9255], ["S", "4c", 0.2884, 0.25, 0.6644], ["S", "4c", 0.3784, 0.25, 0.9667], ["S", "4c", 0.4631, 0.25, 0.2204]], "relaxed_in": "r²SCAN", "starting_structure": "a calculated one from the Alexandria database"}, "ground_state": {"method": "r²SCAN", "program": "dft", "energy_above_hull_meV_per_atom": 78, "magnetic_order": "none"}, "notes_on_the_results": {"notes": ["A strain of about 1% moves atoms by up to 0.53 Å, too far for the stresses to be taken as linear in it, so there are no reliable elastic constants. The crystal is very soft along that motion, or unstable. Atoms of the site Ge move furthest, one of them roughly along b, under the strain ε₃ = −1%, ε₆ = +1.5% (x along a and y in the plane of a and b).", "A linear fit to the stresses all the same gives, in GPa, C₁₁ = 37.0, C₁₂ = 36.6, C₁₃ = 19.6, C₂₂ = 117, C₂₃ = 32.1, C₃₃ = 91.7, C₄₄ = 18.0, C₅₅ = 21.9, C₆₆ = 2.4 (atoms relaxed under strains of about 1%, x along a and y in the plane of a and b). Hill's mean of those gives a bulk modulus of 40.2 GPa and a shear modulus of 13.4 GPa. These numbers may be far off, and don't count as results."]}, "run_times": {"this_property": ["r²SCAN relaxation in a fixed cell for the elastic constants, 6 runs (28 atoms, 32 k-points): from 39 s (6 steps) to 70 s (8 steps) on 16 vCPUs (AMD EPYC), summing to 5.0 min."]}}